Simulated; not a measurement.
{"material": "I4₁/amd YSi₂(001) on Fd-3m LaRu₂(100)", "family": "joints between two conductors", "design": {"substrate": "LaRu2", "film": "YSi2", "fit": 1}, "method": "One abrupt interface between two stoichiometric slabs in vacuum, at 0 K, with the film strained to the substrate. Indices are on the axes of each space group's standard setting. Each crystal was relaxed beforehand in r²SCAN+rVV10 in VASP. The learned potential PET-MAD ranked its faces and endings, and with D3 chose the arrangement, and but for magnetic metals and some other magnets set the film's thinning and inner displacements and each slab's far face, which DFT holds as they are. r²SCAN+rVV10 in our DFT code (PAW, 480 eV, dipole correction) relaxed up to 6 Å on each side of the interface, and the same atoms of each slab alone, for up to three pairs of endings. The values are those of the pair with the highest work of separation less the cost of its two cuts, which is the potential's less what the bare slabs gain in DFT.", "check_against_measurements": {"summary": "The works were compared with published values for 30 pairs. The 6 pairs of solid elements, whose values rest on estimated surface energies, were 0.27 J/m² off (root mean square), but the 24 of a metal on a carbide, nitride or boride, mostly measured as liquid drops and then raised by 28% (the median by which the solid metals' calculated surface energies exceed their liquids' measured surface tensions), were 1.3 J/m² too high on average, and their differences hardly beat predicting none (1.15 against 1.26 J/m²). The work functions of 41 faces, nearly all of elements, were 0.31 eV off, and 0.11 eV too low on average. Works between other compounds, and the distance, are unchecked. About a fifth of the library was added after this comparison: most of its magnets, ordered alloys and semimetals, every crystal of over 24 atoms, and those with Pr, Nd or a noble gas.", "properties": {"work of separation": {"bar": "missed, with an error in a change of 1.18 J/m², against a bar of 0.45 and 1.44 for predicting no change", "least_change_taken_as_resolved": "1.45 J/m²"}, "contact potential": {"bar": "missed, with an error in a change of 0.41 eV, against a bar of 0.30 and 0.82 for predicting no change", "least_change_taken_as_resolved": "0.45 eV"}}}, "warnings": ["Nothing tests how far the two crystals would react in time, or whether this interface could be grown. Other faces, endings or oxygen contents can give very different values."], "substrate": {"formula": "LaRu2", "space_group": "Fd-3m", "lattice_lengths_A": [7.657, 7.657, 7.657], "face": "(100)", "cells_in_the_ending": 1, "outer_planes_before_relaxing": "Ru₂, La at 1.0 Å, Ru₂ at 1.9 Å, La at 2.9 Å", "on_the_relaxed_bare_face": "each element's outermost atom lies at a depth of 0.0 Å for La and 0.1 Å for Ru", "bare_work_function_eV": 3.69}, "film": {"formula": "YSi2", "space_group": "I4_1/amd", "lattice_lengths_A": [3.953, 3.953, 14.593], "face": "(001)", "cells_in_the_ending": 1, "outer_planes_before_relaxing": "Si, Y at 1.2 Å, Si at 2.4 Å", "on_the_relaxed_bare_face": "each element's outermost atom lies at a depth of 0.0 Å for Si and 1.2 Å for Y", "note": "The lattice lengths are the unstrained crystal's, and the bare levels the strained film's.", "bare_work_function_eV": 4.58}, "fit": "2 cells of YSi₂(001) on 1 of LaRu₂(100), with [110] along [011], in 29.3 Å² and 45 atoms; the film is strained by −3.1% and −3.1% in the plane and +4.2% along its normal", "values": {"work_of_separation_J_per_m2": 4.03, "shortest_distance_across_A": 2.33, "contact_potential_eV": 0.89}, "standard_errors": {}, "definitions": {"work_of_separation_J_per_m2": "The energy to part the interface into two relaxed slabs, with the film still strained.", "shortest_distance_across_A": "The shortest distance between an atom of the substrate and one of the film.", "contact_potential_eV": "The film's work function less the substrate's, on the bare faces that join."}, "search": ["the learned potential PET-MAD, with D3's dispersion, relaxed 30 placings of 3 pairs of endings, and has a work of separation of 3.85 J/m² for this one", "LaRu₂ ends, before relaxing and in one cell of its face, in Ru₂, La at 1.0 Å, Ru₂ at 1.9 Å, La at 2.9 Å", "YSi₂ ends, before relaxing and in one cell of its face, in Si, Y at 1.2 Å, Si at 2.4 Å"], "other_endings": ["in the same DFT with LaRu₂ ending in Ru, La at 1.0 Å, Ru₂ at 1.9 Å, La at 2.9 Å (the cut goes through a plane of Ru₂, and leaves it partly filled, with Ru), which ranks 0.25 J/m² behind: contact potential +1.40 eV and work of separation 3.93 J/m², with a bare work function of 3.17 eV for LaRu₂ and Si–Ru nearest across (its joined cell's furthest atom, of Si, moved 2.02 Å; less sure, for a rearranged joined cell)", "in the same DFT with LaRu₂ ending in La, Ru₂ at 1.0 Å, La at 1.9 Å, Ru₂ at 2.9 Å, which ranks 1.17 J/m² behind: contact potential +1.95 eV and work of separation 2.81 J/m², with a bare work function of 2.63 eV for LaRu₂ and Si–Ru nearest across (its joined cell's furthest atom, of La, moved 0.66 Å)"], "bonding": "shortest distance across 2.33 Å (Si–Ru, the film's atom first); contacts within 1.17 times their covalent radii and 0.7 Å of both atoms' shortest: Si–Ru 17.1 per nm² at 2.33–2.55 Å, Si–La 3.4 per nm² at 2.95 Å, Y–Ru 3.4 per nm² at 3.03 Å", "structure": {"cell_A": [[5.415, 0.0, 0.0], [0.0, 5.415, 0.0], [0.0, 0.0, 40.32]], "symbols": "La Ru Ru La Ru Ru La Ru Ru La Ru Ru La Ru Ru La Ru Ru La Ru Ru Si Y Si Si Y Si Si Y Si Si Y Si Si Y Si Si Y Si Si Y Si Si Y Si", "substrate_atoms": 21, "positions_from_the_learned_potential_A": [[2.69, 5.4, 6.63], [5.4, 3.93, 7.66], [0.0, 1.44, 7.66], [2.71, 2.7, 8.56], [4.02, 5.4, 9.34], [1.4, 5.41, 9.35], [5.41, 2.7, 10.46], [2.7, 1.3, 11.39], [2.71, 4.08, 11.39], [0.0, 0.0, 12.28], [1.35, 2.71, 13.24], [4.06, 2.71, 13.24], [2.67, 0.01, 14.28], [5.33, 4.1, 15.08], [5.34, 1.3, 15.09], [2.57, 2.71, 16.08], [4.15, 0.01, 17.16], [1.27, 0.01, 17.24], [5.21, 2.71, 18.04], [2.55, 1.33, 18.92], [2.55, 4.08, 18.89], [2.77, 4.05, 33.69], [0.07, 4.05, 32.55], [2.78, 4.06, 31.38], [4.13, 2.7, 30.06], [4.13, 5.4, 28.85], [4.13, 2.7, 27.7], [0.07, 4.05, 26.35], [2.77, 4.04, 25.19], [0.04, 4.09, 23.96], [4.13, 5.41, 22.57], [4.11, 2.7, 21.54], [4.34, 5.41, 19.68], [0.07, 1.35, 33.69], [2.78, 1.35, 32.55], [0.07, 1.35, 31.38], [1.42, 5.4, 30.06], [1.42, 2.7, 28.85], [1.42, 5.4, 27.7], [2.77, 1.34, 26.35], [0.07, 1.35, 25.18], [2.8, 1.3, 23.98], [1.43, 2.7, 22.77], [1.43, 0.01, 21.4], [1.43, 2.72, 20.45]], "relaxed_positions_A": [[2.69, 5.4, 6.63], [5.4, 3.93, 7.66], [0.0, 1.44, 7.66], [2.71, 2.7, 8.56], [4.02, 5.4, 9.34], [1.4, 5.41, 9.35], [5.41, 2.7, 10.46], [2.7, 1.3, 11.39], [2.71, 4.08, 11.39], [0.0, 0.0, 12.28], [1.35, 2.71, 13.24], [4.06, 2.71, 13.24], [2.67, -0.0, 14.24], [5.34, 4.07, 15.13], [5.35, 1.33, 15.13], [2.6, 2.7, 16.08], [4.17, -0.0, 17.16], [1.3, 0.0, 17.2], [5.17, 2.71, 18.04], [2.51, 1.31, 18.96], [2.52, 4.09, 18.93], [2.79, 4.06, 33.78], [0.08, 4.06, 32.64], [2.79, 4.06, 31.47], [4.14, 2.7, 30.15], [4.14, 5.41, 28.94], [4.14, 2.7, 27.79], [0.08, 4.06, 26.44], [2.79, 4.06, 25.24], [0.05, 4.1, 23.99], [4.14, 5.41, 22.57], [4.12, 2.7, 21.59], [4.32, 5.41, 19.71], [0.08, 1.35, 33.78], [2.79, 1.35, 32.64], [0.08, 1.36, 31.47], [1.43, 5.41, 30.15], [1.43, 2.7, 28.94], [1.43, 5.41, 27.79], [2.78, 1.35, 26.44], [0.07, 1.35, 25.23], [2.81, 1.3, 24.01], [1.43, 2.7, 22.79], [1.43, -0.0, 21.46], [1.43, 2.71, 20.47]], "largest_force_eV_per_A": 0.049}, "run_times": ["structure search with the learned potential PET-MAD and D3 (45 atoms): 127 s on 16 vCPUs (AMD EPYC).", "r²SCAN+rVV10 relaxation of a slab in our DFT code, 7 runs (21 to 45 atoms): 48 to 1,118 s each on 16 vCPUs (AMD EPYC, Intel Xeon).", "r²SCAN+rVV10 single point of a slab in our DFT code, 7 runs (21 to 45 atoms): 13 to 151 s each on 16 vCPUs (AMD EPYC, Intel Xeon)."]}